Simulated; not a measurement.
{"formula": "Zn2MnO4", "space_group": "P4_322", "property": "lattice thermal conductivity", "of": {"temperature_K": 600}, "method": {"name": "the phonons' Boltzmann equation with three-phonon, four-phonon and isotope scattering but none by spins, and wave-like tunnelling between branches, on forces from r²SCAN+U", "program": "The DFT code, phono3py 4.13 and FourPhonon 1.3, with our own scripts for the force constants", "known_error": "In our test of r²SCAN near 300 K on 44 crystals that are bonded in three dimensions, it lay typically 13% above single crystals' measured values and 50% above polycrystals', and one in ten was off by a factor of 2. None of those was a metal or a magnet, or held hydrogen."}, "notes": ["The crystal is taken as perfectly ordered, and any mixing of its elements on one kind of site, as in a solid solution, would usually lower the conductivity, and greatly if their masses differ widely.", "The conductivity is a mean over directions, for the perfect lattice as it is at 0 K, whether or not that survives to this temperature.", "The force constants were fitted to the forces in 26 randomly displaced supercells, with Born charges found by perturbation theory with PBEsol+U, on the crystal as relaxed in that, with a U of 3.9 eV on Mn.", "The forces are those of the antiferromagnetic state that was calculated, at 0 K. Heat that the spins carry is left out, and so is their scattering of phonons. That scattering would lower the lattice's part, above all where the spins are disordered. In our test at 300 K, MnF₂, MnO and MnTe, and NiO and Fe₂O₃ with a U, came out at 0.7 to 1.4 times their measured conductivities, but Cr₂O₃ at 3.4 times.", "The strongest bonds set the cubic forces' share, which says little of a loosely held atom.", "The carriers' medians are weighted by the heat that each mode carries, and that of the free path needn't be the product of the other two. These medians follow whichever modes still carry the heat, so more scattering can raise them.", "Branches are counted from the lowest at each wavevector.", "The phonons' mesh has 245 wavevectors, and a listed mode's share of the heat is that of all its equivalent wavevectors together. The modes nearest Γ also stand for the longer waves that the mesh misses, so their shares, and those of the lowest frequencies, depend on the mesh.", "Tunnelling between branches is in the conductivity, and is left out of the shares of the heat and of the medians.", "An element's sites are numbered in the order in which the structure lists them.", "The heat capacity and the diffusivity too are the vibrations' alone.", "Wavevectors q are in the reciprocal axes of the conventional cell.", "The remaining notes are on the crystal's structure and ground state.", "In our tests on oxides, the gap in r²SCAN with a U missed measured ones by 0.5 eV on average, and was about as often too wide as too narrow.", "r²SCAN+U can choose the wrong magnetic order, or give one to a crystal that really has none."], "structure": {"cell": {"a": 5.926, "c": 8.234}, "sites": [["Zn", "4a", 0, 0.2451, 0], ["Zn", "4c", 0.25, 0.25, 0.625], ["Mn", "4b", 0.5, 0.2523, 0], ["O", "8d", 0.0318, 0.271, 0.2522], ["O", "8d", 0.2686, 0.4833, 0.0185]], "relaxed_in": "r²SCAN+U (U = 1.7 eV on Mn)", "starting_structure": "a guess, made by putting other elements into another crystal's structure, and relaxing or resizing it with learned potentials"}, "values": {"conductivity_W_per_m_K": 5.6, "conductivity_by_axis_W_per_m_K": {"a": 5.4, "b": 5.4, "c": 6.1}, "isotopically_pure_conductivity_W_per_m_K": 5.7, "conductivity_in_100_nm_grains_W_per_m_K": 3.4, "conductivity_by_axis_within_one_100_nm_grain_W_per_m_K": {"a": 3.3, "b": 3.3, "c": 3.5}, "frequency_below_which_heat_is_carried_in_100_nm_grains_cm-1": {"50%": 67, "90%": 153}, "percent_of_heat_by_the_lowest_three_branches_in_100_nm_grains": 82, "lattice_thermal_diffusivity_mm2_per_s": 1.5, "isochoric_heat_capacity_MJ_per_m3_K": 3.72, "heat_carriers": {"median_free_path_nm": 68, "median_speed_km_per_s": 3.5, "median_lifetime_ps": 17, "percent_of_heat_capacity_that_carries_half_the_heat": 0.27}, "frequency_below_which_heat_is_carried_cm-1": {"50%": 57, "90%": 97}, "percent_of_heat_by_frequency_cm-1": {"0 to 40": 30, "40 to 60": 28, "60 to 80": 17, "80 to 100": 16, "100 to 120": 2, "120 to 140": 1, "140 to 160": 1, "160 to 180": 1, "over 180": 5}, "percent_of_heat_by_branch": {"1": 27, "2": 37, "3": 26, "4": 2, "5": 1, "6": 0, "7 to 84": 7}, "modes_that_carry_the_most_heat": [{"branch": 2, "at": "q = (1/7, 0, 0)", "equivalent_wavevectors": 4, "frequency_cm-1": 32, "speed_km_per_s": 3.9, "lifetime_ps": 65, "percent_of_heat": 8.5}, {"branch": 3, "at": "q = (1/7, 0, 0)", "equivalent_wavevectors": 4, "frequency_cm-1": 57, "speed_km_per_s": 6.9, "lifetime_ps": 20, "percent_of_heat": 8.0}, {"branch": 3, "at": "q = (1/7, 0, 1/5)", "equivalent_wavevectors": 8, "frequency_cm-1": 80, "speed_km_per_s": 6.6, "lifetime_ps": 10, "percent_of_heat": 6.7}, {"branch": 2, "at": "q = (1/7, 0, 1/5)", "equivalent_wavevectors": 8, "frequency_cm-1": 40, "speed_km_per_s": 3.4, "lifetime_ps": 33, "percent_of_heat": 5.7}, {"branch": 1, "at": "q = (0, 0, 1/5)", "equivalent_wavevectors": 2, "frequency_cm-1": 32, "speed_km_per_s": 3.9, "lifetime_ps": 73, "percent_of_heat": 4.8}, {"branch": 3, "at": "q = (0, 0, 1/5)", "equivalent_wavevectors": 2, "frequency_cm-1": 51, "speed_km_per_s": 6.2, "lifetime_ps": 23, "percent_of_heat": 3.9}, {"branch": 2, "at": "q = (0, 0, 1/5)", "equivalent_wavevectors": 2, "frequency_cm-1": 32, "speed_km_per_s": 3.8, "lifetime_ps": 60, "percent_of_heat": 3.8}, {"branch": 1, "at": "q = (1/7, 0, 0)", "equivalent_wavevectors": 4, "frequency_cm-1": 24, "speed_km_per_s": 3.1, "lifetime_ps": 46, "percent_of_heat": 3.7}], "heat_capacity_weighted_anharmonic_linewidth_percent_of_frequency": 4.0, "cubic_forces_at_classical_thermal_displacements_percent_of_harmonic": 21, "four_phonon_percent_of_heat_carrying_phonons_scattering": 10, "tunnelling_percent_of_conductivity": 12}, "ground_state": {"method": "r²SCAN+U", "program": "dft", "energy_above_hull_meV_per_atom": 0, "magnetic_order": "antiferromagnetic"}, "notes_on_the_results": {"notes": ["The conductivity would be 10% higher without four-phonon scattering, and unchanged in the relaxation-time approximation.", "Our own correction for the longest sound waves, which phono3py's mesh samples poorly, gives 21% of the conductivity.", "The grains' walls are taken to scatter every phonon. The conductivity in grains includes 0.68 W/(m K) of tunnelling, which was calculated again with the walls' scattering added to the modes' widths. The values by axis within one grain include tunnelling.", "Tunnelling isn't calculated again for the mean values without four-phonon scattering and with one isotope of each element, but is held at 0.68 W/(m K).", "By the fitted force constants, the lowest optical mode at Γ is 105 cm⁻¹, moving the atoms mostly perpendicular to c, with 93% of its kinetic energy on Zn (67% on Zn1 and 25% on Zn2); and the lowest mode of the waves that double the cell, at Z, is 74 cm⁻¹, moving the atoms mostly perpendicular to c, with 62% of its kinetic energy on Zn (32% on Zn1 and 31% on Zn2), 20% on O (10% on O1 and 10% on O2) and 17% on Mn. A mode can be low because its atoms are heavy, so these shares needn't show which atom is held most loosely.", "A separate calculation of its harmonic spectrum, by frozen waves, found no imaginary mode at its own wavevectors."]}, "run_times": {"this_property": ["Drawing of randomly displaced supercells: 5 s on 4 vCPUs (Intel Xeon).", "r²SCAN+U single point, 30 runs (spin-polarised): from 45 s (168 atoms, 4 k-points) to 6.4 min (280 atoms, 2×2×2 k-mesh) on 16 vCPUs (AMD EPYC), summing to 74 min.", "PBEsol+U single point (56 atoms, 3×3×3 k-mesh, spin-polarised): 38 s on 4 vCPUs (AMD EPYC).", "PBEsol+U single point (56 atoms, 5×5×5 k-mesh, spin-polarised): 38 s on 16 vCPUs (AMD EPYC).", "PBEsol+U relaxation (56 atoms, 3×3×3 k-mesh, spin-polarised, 5 steps): 22 s on 16 vCPUs (AMD EPYC).", "PBEsol+U single point with band energies, 2 runs (56 atoms, 5×5×5 k-mesh, spin-polarised): 60 s (bands at 52 k-points) and 1.7 min (bands at 47 k-points) on 16 vCPUs (AMD EPYC).", "PBEsol+U DFPT permittivity and Born charges with their ground state (56 atoms, 36 k-points, further k-points of its own for the field's response, spin-polarised): 1.9 min on 16 vCPUs (AMD EPYC).", "phono3py and FourPhonon, phonon Boltzmann transport with three-phonon scattering and randomly sampled four-phonon processes, after a fit of force constants to given forces (28 atoms, 245 three-phonon q-points): 4.5 min on 16 vCPUs (AMD EPYC).", "Together these used 23 vCPU-hours."]}}